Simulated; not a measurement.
{"subject": "Diffusion of one C adatom on Ir(100)", "series": ["Adatoms on Ir(100), in which the adatom changes", "C adatoms on metals' fcc (100) faces, in which the substrate's metal changes"], "substrate": "The cell has Ir₈₀ and one adatom, in 10.84 × 10.84 Å at 90°, and is 23.2 Å high. It was cut from the fcc crystal (a = 3.834 Å in r²SCAN+rVV10), with close-packed rows along x, and its lowest 32 atoms are held. The clean slab was relaxed in each semilocal method, also from one random shake, which found nothing lower by over 0.02 eV. No other reconstruction was tried, whatever the real face does.", "method": {"r²SCAN+rVV10": "Plane-wave PAW in the DFT code, with a cutoff of 570 eV (the middle of a smooth one), 3 × 3 k-points centred on Γ, Gaussian smearing of 0.15 eV extrapolated to zero, and a dipole correction. Sites and saddles were run without spin, unless a test of each found a lower magnetic state. Each site and saddle is converged to 0.03 eV/Å on DFT's own forces, and each saddle's DFT curvature along its path is negative or nearly zero, unless a doubt says otherwise. Forces had an SCF tolerance of 1e-6 eV an atom, which is looser than the default. Each energy had the default, and the program's search for lower electronic states.", "PBEsol": "Converged in the same way at its own lattice constant (-0.1%), with a cutoff of 420 eV. Its points began at r²SCAN+rVV10's, and it had no search of its own for other sites or paths.", "RPBE": "Converged in the same way at its own lattice constant (+1.4%), with a cutoff of 420 eV. Its points began at r²SCAN+rVV10's, and it had no search of its own for other sites or paths.", "search": "The learned potential PET-MAD-S v1.6.0, corrected to this case's 11 r²SCAN+rVV10 points, proposed the structures. From 5 unlike places it found 2 sites and traced 1 path between sites. Exchange with the surface's atoms isn't covered. Every energy here is DFT's, but which sites a saddle joins, and the stability of each point in other directions, rest on that corrected potential.", "left_out": "The energies have no zero-point or thermal part, and no spin–orbit coupling. The cell is neutral, and the surface has no defects but those named."}, "known_errors": ["Against 87 measured barriers on flat faces, mostly of metals, r²SCAN+rVV10's median error is 26% (0.08 eV), more often too high than too low, which misses our mark of 20%. Between cases that share an adatom or a substrate and differ by over 0.1 eV, it has the right order in 169 of 186 pairs, with a mean error of 47% of the mean difference. The measurements have errors too, and those of different laboratories sometimes differ severalfold. On the 67 that all three have, the median errors are 25% in r²SCAN+rVV10, 26% in PBEsol and 19% in RPBE.", "Against 26 measured adsorption energies of metal atoms, nearly all on metals, r²SCAN+rVV10's median error is 26% (0.53 eV; always guessing the measured median gives 15%), and it binds too strongly in 21. That misses our mark of 10%.", "A harder search from other starts, begun on another potential, was made for 24 random cases of this sort. It changed none of 31 barriers by over 0.03 eV, and 2 more had a value in only one of the searches. Rearranged structures are only met by chance, and it met one over 0.1 eV below the usual search's lowest in 1 of those cases. In one its lowest site was 1.6 eV (20%) higher.", "In 15 random cases on flat metals, two more layers with a finer k-mesh and more vacuum changed barriers by a mean of 0.01 eV (2% of their mean size) and at most 0.03 eV, and adsorption energies by a mean of 0.04 eV (1% or less of their mean size) and at most 0.14 eV. In 1 case the larger cell gave no barrier. In one more the two cells' lowest sites were unlike structures, 2.8 eV apart.", "In 11 random cases on flat metals, a wider cell changed barriers by a mean of 0.01 eV (3% of their mean size) and at most 0.07 eV, and adsorption energies by a mean of 0.04 eV (1% of their mean size) and at most 0.11 eV. In one more the two cells' lowest sites were unlike structures, 1.1 eV apart."], "meanings": "An adsorption energy is from the clean slab and the free atom, and is negative where the atom binds. A barrier for hopping is the highest saddle on the lowest route that was found from the adatom's lowest site to a copy of it, less that site's energy. A structure counts as rearranged, and not as a site, if an atom of the slab has left its place, or if the adatom lies over 2 Å below where it would touch the slab from above (by covalent radii).", "energies_eV": {"barrier for hopping, in the easiest direction": {"r²SCAN+rVV10": 1.051, "PBEsol": 1.174, "RPBE": 0.936}, "adsorption energy": {"r²SCAN+rVV10": -7.951, "PBEsol": -8.58, "RPBE": -7.454}}, "agreement_between_methods": ["The barrier for hopping spans 0.238 eV among these 3 methods, or 23% of their mean size.", "The adsorption energy spans 1.126 eV among these 3 methods, or 14% of their mean size.", "They agree on the sign of each energy that more than one of them gives."], "rates_per_second": {"about": "At 25, 100, 250 and 400 °C, for crossing one copy of that saddle from the site that its barrier counts from, by transition-state theory with no tunnelling or recrossing. Every method takes r²SCAN+rVV10's prefactors, which treat the adatom alone, on a held slab, as a quantum harmonic oscillator. The prefactors haven't been checked against measurements, and an error of 0.1 eV in a barrier changes a rate 49-fold at 25 °C and 5.6-fold at 400 °C.", "hopping, in the easiest direction": {"prefactor": "5.2e12, 5.6e12, 5.9e12, 6.1e12 (from vibrations of 11.3, 14.8 and 14.8 THz at the site, and 19.3 and 20.1 THz across the saddle)", "r²SCAN+rVV10": "9.0e-6, 3.6e-2, 4.5e2, 8.2e4", "PBEsol": "7.5e-8, 7.8e-4, 2.9e1, 9.9e3", "RPBE": "7.9e-4, 1.3e0, 5.7e3, 6.0e5", "fastest_over_slowest": "1.1e4, 1.6e3, 2.0e2, 61"}}, "routes_in_r²SCAN+rVV10": {"barrier for hopping, in the easiest direction": "Routes of this height span the whole plane. On the corrected potential one of them has 1 move, of 2.7 Å, and advances by (0.0, -2.7) Å."}, "sites_and_saddles_in_r²SCAN+rVV10": {"lowest site": {"place": "a fourfold hollow", "nearest_neighbours_A": "4 Ir at 2.03", "height_over_the_clean_slab's_outermost_atom_A": 0.68, "most_displaced_atom_of_the_slab": "Ir, by 0.08 Å", "adatom's_Bader_charge_e": -0.61, "adatom's_Hirshfeld_moment_muB": 0.0, "change_in_the_work_function_eV": 0.02, "atoms_around_the_adatom_A": "C 0.00 0.00 0.00; Ir -1.37 1.37 -0.60; Ir 1.37 1.37 -0.60; Ir 1.37 -1.37 -0.60; Ir -1.37 -1.37 -0.60; Ir 0.00 0.00 -2.55; Ir -2.73 0.00 -2.50; Ir 0.00 -2.73 -2.50; Ir 2.73 0.00 -2.50; Ir 0.00 2.73 -2.50"}, "saddle of the hop": {"energy_over_the_lowest_site_eV": 1.051, "place": "0.3 Å from a bridge", "nearest_neighbours_A": "2 Ir at 1.84", "height_over_the_clean_slab's_outermost_atom_A": 1.18, "most_displaced_atom_of_the_slab": "Ir, by 0.19 Å", "adatom's_Bader_charge_e": -0.39, "adatom's_Hirshfeld_moment_muB": 0.0, "change_in_the_work_function_eV": 0.04, "adatom's_rough_share_of_the_motion_along_the_path": 0.96, "atoms_around_the_adatom_A": "C 0.00 0.00 0.00; Ir -0.34 1.48 -1.04; Ir -0.34 -1.48 -1.04; Ir 2.41 1.36 -1.18; Ir 2.41 -1.36 -1.18; Ir 1.02 0.00 -2.98; Ir -1.70 0.00 -2.98; Ir -3.07 -1.36 -1.18; Ir -3.07 1.36 -1.18; Ir 1.02 2.72 -2.99; Ir 1.02 -2.72 -2.99"}, "other site 1": {"energy_over_the_lowest_site_eV": 1.038, "place": "a bridge", "nearest_neighbours_A": "2 Ir at 1.83", "height_over_the_clean_slab's_outermost_atom_A": 1.22, "most_displaced_atom_of_the_slab": "Ir, by 0.20 Å", "adatom's_Bader_charge_e": -0.37, "adatom's_Hirshfeld_moment_muB": 0.0, "change_in_the_work_function_eV": 0.04, "atoms_around_the_adatom_A": "C 0.00 0.00 0.00; Ir -0.01 -1.49 -1.07; Ir -0.01 1.49 -1.07; Ir 1.35 0.00 -3.00; Ir 2.74 -1.36 -1.22; Ir 2.74 1.36 -1.22; Ir -1.36 0.00 -3.00; Ir -2.75 1.36 -1.22; Ir -2.75 -1.36 -1.22"}}, "clean_surface": {"work_function_eV": {"r²SCAN+rVV10": 5.73, "PBEsol": 5.68, "RPBE": 5.4}, "top_layer's_d_band_centre_from_the_Fermi_level_eV": {"r²SCAN+rVV10": {"Ir": -2.19}}}, "free_atom": {"moment_muB": {"r²SCAN+rVV10": 2.0, "PBEsol": 2.0, "RPBE": 2.0}}, "run_times": ["r²SCAN+rVV10 relaxation of a bulk metal in the DFT code (1 atoms): 12 s on 8 vCPUs (AMD EPYC).", "r²SCAN+rVV10 relaxation of a clean slab (80 atoms): 676 s on 16 vCPUs (AMD EPYC).", "search for sites and paths on the learned potential PET-MAD-S v1.6.0 (81 atoms): 151 s on 8 vCPUs (AMD EPYC).", "r²SCAN+rVV10 single points that steer the search in the DFT code (81 atoms): 608 s on 16 vCPUs (Intel Xeon).", "search for sites and paths on the learned potential PET-MAD-S v1.6.0, corrected to the DFT points so far, 2 runs (81 atoms): 150 to 289 s each on 8 vCPUs (AMD EPYC, Intel Xeon).", "r²SCAN+rVV10 points that settle a minimum, and its search for lower states, in the DFT code, 2 runs (81 atoms): 847 to 893 s each on 16 vCPUs (AMD EPYC).", "r²SCAN+rVV10 points that settle a saddle, and its search for lower states, in the DFT code (81 atoms): 936 s on 16 vCPUs (AMD EPYC).", "r²SCAN+rVV10 single point of a clean slab, with the search for lower states, in the DFT code (80 atoms): 773 s on 16 vCPUs (AMD EPYC).", "r²SCAN+rVV10 states of a free atom in the DFT code (1 atoms): 98 s on 8 vCPUs (Intel Xeon).", "r²SCAN+rVV10 single points for the adatom's vibrations in the DFT code, 2 runs (81 atoms): 629 to 827 s each on 16 vCPUs (AMD EPYC 9755, Intel Xeon).", "PBEsol relaxation of a bulk metal in the DFT code (1 atoms): 8 s on 8 vCPUs (AMD EPYC).", "PBEsol relaxation of a clean slab, 2 runs (80 atoms): 42 to 250 s each on 16 vCPUs (AMD EPYC).", "PBEsol single point of a clean slab, with the search for lower states, in the DFT code (80 atoms): 277 s on 16 vCPUs (AMD EPYC).", "PBEsol states of a free atom in the DFT code (1 atoms): 39 s on 8 vCPUs (AMD EPYC).", "PBEsol points that settle a minimum, and its search for lower states, in the DFT code (81 atoms): 303 s on 16 vCPUs (AMD EPYC).", "PBEsol points that settle a saddle, and its search for lower states, in the DFT code (81 atoms): 900 s on 16 vCPUs (Intel Xeon).", "RPBE relaxation of a bulk metal in the DFT code (1 atoms): 9 s on 8 vCPUs (AMD EPYC).", "RPBE relaxation of a clean slab, 2 runs (80 atoms): 30 to 284 s each on 16 vCPUs (AMD EPYC).", "RPBE single point of a clean slab, with the search for lower states, in the DFT code (80 atoms): 300 s on 16 vCPUs (AMD EPYC).", "RPBE states of a free atom in the DFT code (1 atoms): 84 s on 8 vCPUs (AMD EPYC 9755).", "RPBE points that settle a minimum, and its search for lower states, in the DFT code (81 atoms): 1,036 s on 16 vCPUs (Intel Xeon).", "RPBE points that settle a saddle, and its search for lower states, in the DFT code (81 atoms): 1,225 s on 16 vCPUs (Intel Xeon)."]}